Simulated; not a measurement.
{"formula": "TaNbInC", "space_group": "P-6m2", "property": "Bader charges", "method": {"name": "r²SCAN, with Bader's analysis of the density", "program": "our DFT code", "known_error": "In our tests on over 100 crystals, our DFT code's and VASP's mean charges of an element differed by 0.01 e in the median, and by about 0.3 e at most, in perchlorates, where our DFT code's match a calculation with all the electrons."}, "notes": ["A Bader charge is not an oxidation state: in a salt it's usually smaller, and in an alloy it also counts how the atoms share the space.", "Our own script averages the atoms' charges, and gives any maximum of the density on a bond between two like atoms of a non-metal or metalloid to those atoms.", "Electrons between the atoms, as in an electride, count as an atom's unless the density has a maximum there.", "The values leave out spin–orbit coupling."], "structure": {"cell": {"a": 3.165, "c": 14.447}, "sites": [["Ta", "2g", 0, 0, 0.3336], ["Nb", "2h", "1/3", "2/3", 0.1677], ["In", "1a", 0, 0, 0], ["In", "1d", "1/3", "2/3", 0.5], ["C", "2i", "2/3", "1/3", 0.2519]], "relaxed_in": "r²SCAN", "starting_structure": "a calculated one from the Open Quantum Materials Database"}, "values": {"mean_charges_e": {"Ta": 1.29, "Nb": 1.19, "In": -0.52, "C": -1.96}, "mean_basin_volumes_Å3": {"Ta": 14.5, "Nb": 14.4, "In": 22.5, "C": 11.3}}, "ground_state": {"method": "r²SCAN", "program": "our DFT code", "energy_above_hull_meV_per_atom": 27, "magnetic_order": "none"}, "run_times": {"this_property": ["Our DFT code, r²SCAN single point with Bader charges (8 atoms, 1,024 k-points): 34 s on 4 vCPUs (AMD EPYC)."]}}